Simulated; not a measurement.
{"formula": "ScNiGe", "space_group": "Pnma", "property": "pair of antisites", "of": {"defect": "Ge and Ni on each other's sites", "charge": 0}, "method": {"name": "r²SCAN supercell, relaxed in a fixed cell", "program": "dft", "known_error": "It wasn't checked against measurement; in our tests larger cells changed it by up to 0.52 eV, and may change it by more where the two atoms aren't neighbours or leave their sites."}, "notes": ["Two nearby atoms of unlike elements, from among Ge, Ni and Sc, were exchanged in a supercell of 48 atoms that repeats every 9.6 Å, and all atoms were relaxed in the fixed cell."], "caution": "The crystal's structure or ground state is in some doubt; see the notes after the results.", "structure": {"cell": {"a": 6.464, "b": 4.064, "c": 7.034}, "sites": [["Sc", "4c", 0.0063, 0.25, 0.2078], ["Ni", "4c", 0.3126, 0.25, 0.9207], ["Ge", "4c", 0.2044, 0.25, 0.5927]], "relaxed_in": "r²SCAN", "starting_structure": "a calculated one from the Materials Project"}, "values": {"energy_to_exchange_two_nearby_atoms_eV": 2.14}, "ground_state": {"method": "r²SCAN", "program": "dft", "energy_above_hull_meV_per_atom": 0, "magnetic_order": "none"}, "notes_on_the_results": {"notes": ["The cheapest pair that stays exchanged is Ge–Ni (2.37 Å), whose exchange takes 2.14 eV.", "The mean distance to the atoms that were nearest to each site goes from 2.42 to 2.46 Å with Ni on Ge's site (3 Ni and 1 Ge, which end at 2.27 to 2.70 Å) and from 2.42 to 2.50 Å with Ge on Ni's site (1 Ni and 3 Ge, which end at 2.27 to 2.66 Å).", "A learned potential (PET-OMat) gave DFT its first guesses, and found no other low minimum by pushing the atoms around this pair, leaving aside any in which it goes back. Also relaxed: Ge–Ni (2.41 Å), 0.12 eV higher; Ge–Ni (2.53 Å), 0.54 eV higher. Part of that comparison is only on the relaxation's coarser k-points. Ni–Sc (2.78 Å) and Ni–Sc (3.03 Å) don't count, since on relaxing one of the two atoms goes back to its own site. Further pairs were relaxed only with that potential, which puts Ni–Sc (2.83 Å), Ni–Sc (2.90 Å), Ge–Sc (2.82 Å) and 2 more higher, though it can misrank them.", "The remaining notes are on the crystal's structure and ground state.", "Learned potentials relaxed some other structures of this formula and put them higher, and DFT didn't calculate them, so one may still be lower."]}, "run_times": {"this_property": ["The learned potential PET-OMat, relaxations of a supercell with an antisite pair (48 atoms, 10 defect positions): 42 s on 16 vCPUs (AMD EPYC).", "r²SCAN relaxation in a fixed cell, 6 runs (48 atoms, 3×3×3 k-mesh): from 41 s (4 steps) to 5.0 min (14 steps) on 16 vCPUs, summing to 13 min.", "r²SCAN single point, 12 runs (48 atoms): from 45 s (3×3×3 k-mesh, spin-polarised) to 10 min (6×6×6 k-mesh) on 16 vCPUs, summing to 28 min.", "r²SCAN single point, 2 runs (12 atoms): 38 s (864 k-points) and 40 s (108 k-points) on 4 vCPUs.", "Together these used 11 vCPU-hours.", "Its runs, timed or not, include those on the perfect crystal."]}}